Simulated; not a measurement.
{"formula": "CaAuGa3", "space_group": "I4mm", "property": "optical response and colour of a metal", "method": {"name": "r²SCAN", "program": "dft", "known_error": "In our tests on 21 metals, its reflectance near 633 nm missed the measured one by 4 percentage points in the median, but by 19 to 28 in copper, TiN and AuAl₂, and in an earlier test by 38 in VN."}, "notes": ["The spectrum is that of independent particles, without local fields or spin–orbit coupling. The free electrons' damping isn't calculated, but taken as 0.1 eV. The transitions between bands are smeared by 0.1 eV, and their lifetimes, which would smooth peaks and dips, are left out.", "A reflectance is a flat surface's at normal incidence, and the colour is that of its mirror reflection in daylight. They and ε are means over polarisations. The film is free-standing and has that mean ε, and the sunlight is AM1.5G. The sphere is far smaller than the wavelength, and a value for a range is a mean over photon energy. The dip is the lowest clear local minimum from 390 to 750 nm, and its place is only rough.", "r²SCAN puts the filled d bands of Au too high, so any transitions from them begin too low, in a true metal by some tenths of an eV.", "The lowest plasmon is taken as the first energy at which ε₁ rises through zero with an ε₂ under 2, or under 5 if that zero is sharp. The strongest peak of energy loss can lie far higher. Over 8 eV ε₁ often grazes zero, so the plasmon can be many eV wide, and another zero could have counted. Its energy hasn't been tested against measurement."], "structure": {"cell": {"a": 4.155, "c": 11.453}, "sites": [["Ca", "2a", 0, 0, 0], ["Au", "2a", 0, 0, 0.3919], ["Ga", "2a", 0, 0, 0.6121], ["Ga", "4b", 0, 0.5, 0.2495]], "relaxed_in": "r²SCAN", "starting_structure": "a guess, made by putting other elements into another crystal's structure, and relaxing or resizing it with learned potentials"}, "values": {"unscreened_plasma_energy_of_free_electrons_eV": 6.04, "least_unscreened_plasma_energy_over_polarisations_eV": 5.82, "polarisation_of_plasmon_and_onset": "none, as they are those of the mean ε", "lowest_plasmon_eV": 13.04, "interband_onset_eV": null, "reflectance_percent": {"450 nm": 55, "550 nm": 62, "633 nm": 61, "650 nm": 59}, "permittivity_at_633_nm": {"ε1": -4.7, "ε2": 25}, "dip_in_reflectance": {"wavelength_nm": 440, "reflectance_percent": 55}, "interband_ε2": {"0.5 eV": 28, "0.75 eV": 12, "1 eV": 12, "1.25 eV": 18, "1.5 eV": 29, "2 eV": 24, "3 eV": 17, "5 eV": 5.0}, "plasmonic_quality_−ε1/ε2_at_633_nm": 0.19, "colour_CIELAB": {"L*": 83, "a*": -2, "b*": 5, "C*": 5}, "sunlight_absorbed_by_an_opaque_piece_percent": 38, "daylight_through_a_10_nm_film_percent": 21, "width_of_hyperbolic_range_eV": 0.0, "absorption_of_a_small_sphere_in_water_um2_per_um3": {"400 to 700 nm": 13, "700 to 1350 nm": 6.2}, "mean_interband_ε2_from_800_to_2500_nm": 18}, "ground_state": {"method": "r²SCAN", "program": "dft", "energy_above_hull_meV_per_atom": 0, "magnetic_order": "none"}, "notes_on_the_results": {"notes": ["The free electrons' plasma energy is 6.04 eV (6.1 across c and 5.8 along c). The mean ε₁ first rises through zero at 1.18 eV, but with an ε₂ of 18 that is too damped to count as a plasmon. The lowest zero that is sharp, or has little loss, is the plasmon at 13.04 eV.", "Up to 8 eV, the mean ε₂ of the transitions between bands has a local peak of 29 at 1.6 eV. It is already over 1 at 0.3 eV, the lowest energy that is looked at, so no onset is given. A clear window, in which it stays under 1 just above the plasmon, is looked for only where the plasmon lies under 5 eV.", "At 633 nm, by axis, ε is −13 + 30i across c and 12 + 16i along c. Depending on the polarisation, it reflects 69% across c and 44% along c, a contrast of 24 points by the unrounded values.", "The absorption of a small sphere of it in water has no strong, clear peak between 0.5 and 5 eV, but rises to 101 μm² per μm³ by 5 eV. The sphere's plasmon needs ε₁ near −3.5 and a small ε₂.", "From 1.59 eV to 2.94 eV, ε₁ is negative for one polarisation and positive for another, and that is the widest of several such stretches. But to count as hyperbolic it has to be larger in size than ε₂ in both, and no such range is 0.05 eV wide. Within that stretch it comes nearest at 2.08 eV, where ε is −14 + 24i across c and 12 + 19i along c."]}, "run_times": {"this_property": ["r²SCAN single point with independent-particle optics (5 atoms, 576 k-points, 35 empty bands, k·p interpolation between the k-points): 12 min on 4 vCPUs (AMD EPYC)."]}}